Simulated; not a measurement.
{"formula": "SbP5O14", "space_group": "Pnma", "property": "point defect", "of": {"defect": "interstitial Sb"}, "method": {"name": "HSE06 supercell at one k-point, with the atoms held where r²SCAN left them after a search in PBEsol, and corrected for its size", "program": "VASP 6.6.1, with our DFT code for the band gap and the permittivities, and pydefect 0.10.1 for the correction"}, "notes": ["Charges from +5 to +1 were calculated, in a supercell of 80 atoms whose images lie 8.7 Å apart. There, at one mean-value k-point, away from Γ, VASP relaxed 19 defect structures with PBEsol, and then, with r²SCAN, the best at each charge that the defect held. A relaxation stops, often at its first step in the second functional, once it is predicted to gain under 4 meV more in the first or 8 meV in the second, and that gain is counted. One that runs out of steps may have up to 50 meV left. The size correction (after Kumagai and Oba) uses a static permittivity of 11 to 21 by axis.", "Only its likeliest places were calculated, so a lower one may have been missed. Only the nearest neighbours are listed, so longer bonds may be left out.", "The remaining notes are on the crystal's structure and ground state.", "The gap in r²SCAN is typically 20 to 30% too narrow, by our tests.", "With spin–orbit coupling a gap in r²SCAN is usually too narrow, so it needn't be nearer the real one than the gap without."], "caution": "Some of these results are doubtful; see the notes after them.", "structure": {"cell": {"a": 8.739, "b": 12.884, "c": 9.117}, "sites": [["Sb", "4c", 0.0207, 0.25, 0.083], ["P", "4c", 0.435, 0.25, 0.0056], ["P", "8d", 0.0029, 0.582, 0.2999], ["P", "8d", 0.248, 0.5652, 0.7721], ["O", "4c", 0.2768, 0.25, 0.9492], ["O", "4c", 0.4707, 0.25, 0.165], ["O", "8d", 0.0059, 0.6305, 0.156], ["O", "8d", 0.0296, 0.1536, 0.5641], ["O", "8d", 0.1248, 0.5026, 0.6755], ["O", "8d", 0.1511, 0.1161, 0.1617], ["O", "8d", 0.1559, 0.526, 0.3491], ["O", "8d", 0.1737, 0.6259, 0.8893]], "relaxed_in": "r²SCAN", "starting_structure": "a guess, made by putting other elements into another crystal's structure, and relaxing or resizing it with learned potentials"}, "values": {"host_band_gap_eV": 6.32, "stable_charges": null, "transition_levels": [{"charges": "+5/+3", "above_valence_band_eV": 1.53, "below_conduction_band_eV": 4.79}, {"charges": "+3/+1", "above_valence_band_eV": 3.35, "below_conduction_band_eV": 2.98}, {"charges": "+1/0", "above_valence_band_eV": null, "below_conduction_band_eV": null}]}, "ground_state": {"method": "r²SCAN", "program": "our DFT code", "energy_above_hull_meV_per_atom": 0, "magnetic_order": "none"}, "notes_on_the_results": {"notes": ["VASP then ran HSE06 on five of the defect's structures and on the perfect cell, with the atoms held. Those are the states that were stable in r²SCAN or might become so, and the hybrid hasn't tested any other charge. The valence-band top is the perfect cell's highest level, moved by r²SCAN's step from its k-point to the true top, and the gap of 6.3 eV is HSE06's by our DFT code. These values leave out spin–orbit coupling, which narrows the ground state's gap by 0.14 eV.", "The study in r²SCAN has these doubts. No charge more negative than +1 was calculated. The defect may rearrange again to take more carriers, so which of those are stable isn't known. The hybrid ran only on its structures, so a level beside a charge of 0 isn't settled here either.", "As the Fermi level rises through the gap, the defect's charge seems to go from +5 to +3, then +1, then 0. (+5/+3) lies 1.53 eV above the valence-band top and 4.79 eV below the conduction-band bottom. It takes more than one electron at once (negative U), and there the charge +4 lies 0.53 eV higher. (+3/+1) lies 3.35 eV above the valence-band top and 2.98 eV below the conduction-band bottom. It takes more than one electron at once (negative U), and there the charge +2 lies 0.78 eV higher. (+1/0) isn't settled: at a charge of 0, its electron might trap itself in so polar a crystal, and no distortion that would trap it was calculated. It isn't known whether the defect can turn negative.", "Counting from the valence-band top, the study from r²SCAN's energies, in the same gap, has (+5/+3) at 1.47 eV; (+3/+1) at 3.34 eV; (+1/0) not settled. Not all of that study's levels are settled.", "At a charge of +3, it has 6 O at 2.12 to 2.45 Å. At a charge of +1, it has 4 O at 2.20 to 2.27 Å, and one Sb atom has moved 1.1 Å away from it. At a charge of +5, it has 6 O at 1.97 to 2.02 Å.", "At a charge of +1 at least one starting structure didn't settle, or rearranged the whole cell, and is left out. At a charge of +5 the correction for the cell's size is 3.5 eV. It takes the charge as a point, and hasn't been tested here at so high a charge, so what rests on that state is less sure than usual.", "HSE06 often makes so wide a gap too narrow, by a few tenths of an eV or, in the widest, by over 2 eV, so levels may lie further from one edge or both than is given, and one just inside the true gap may be missed.", "The remaining notes are on the crystal's structure and ground state.", "The ground state's band edges weren't searched for again with spin–orbit coupling, so its gap with that may be too wide."], "on_the_method": {"known_error": "This sort of defect wasn't checked systematically, but donors' levels deeper than 0.1 eV were 0.3 eV from measured ones on average, and anion vacancies' 0.5 eV."}}, "run_times": {"this_property": ["Our DFT code, r²SCAN single point (80 atoms, 12 k-points): 10 s on 16 vCPUs (AMD EPYC).", "Our DFT code, HSE06 single point with band energies (80 atoms, 4 k-points, bands at 2 k-points): 5.6 min on 32 vCPUs (Intel Xeon).", "Our DFT code, r²SCAN single point with band energies (80 atoms, 24 k-points, bands at 4 k-points): 55 s on 16 vCPUs (Intel Xeon).", "Our DFT code, r²SCAN DFPT Γ-point phonons, permittivity and Born charges with their ground state (80 atoms, 12 k-points, further k-points of its own for the field's response): 4.3 min on 16 vCPUs (AMD EPYC).", "pydefect, finite-size charge corrections, 29 runs: 2 to 4 s each on 4 vCPUs, summing to 86 s.", "Its runs, timed or not, include those on the perfect crystal, and the semilocal search for the defect's structures."]}}